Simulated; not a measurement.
{"formula": "Sc3HfAl8", "space_group": "P3m1", "property": "relaxed structure and formation energy", "method": {"name": "r²SCAN", "program": "dft", "known_error": "On alloys and other crystals with few anions or none in our tests, it missed measured formation enthalpies by 0.05 eV per atom and volumes by 1.5% on average. Its competing phases and elements may have used any of our builds. Put on one zero, their energies agreed within 0.13 meV per atom in nine of ten, but about one magnetic run in fifty ended in another state."}, "notes": ["A learned potential took the relaxation's first steps, and DFT finished it. No distortion of lower symmetry was looked for, except any that an order of spins or orbitals brings, so the crystal may be unstable against one.", "The values with spin–orbit coupling rest on a further run, with no atom moved. All the others leave it out.", "The hull is built from a list of measured and predicted phases of these elements, in the same method. Most of those were relaxed by a learned potential and then loosely by DFT, which in a few left the potential's cell as it was.", "In our tests the cohesive energies of 22 transition metals missed by 0.4 eV per atom on average, and a compound carries its elements' errors in proportion.", "The states at the Fermi level are averaged over about 0.1 eV.", "A label such as Sc1 counts that element's sites, in the structure's order.", "The formation energy is relative to hcp Sc (ferromagnetic in r²SCAN, unlike the real metal; the moments lower that metal by about 40 meV per Sc atom), hcp Hf and fcc Al."], "caution": "Some of these results are doubtful; see the notes after them.", "structure": {"cell": {"a": 5.299, "c": 8.738}, "sites": [["Sc", "1a", 0, 0, 0], ["Sc", "1a", 0, 0, 0.3672], ["Sc", "1b", "1/3", "2/3", 0.5028], ["Hf", "1b", "1/3", "2/3", 0.8677], ["Al", "1c", "2/3", "1/3", 0.4346], ["Al", "1c", "2/3", "1/3", 0.9345], ["Al", "3d", 0.4957, 0.5043, 0.1819], ["Al", "3d", 0.8372, 0.1628, 0.6874]], "relaxed_in": "r²SCAN", "before_relaxation": {"source": "a calculated one from the Alexandria database", "space_group": "P3m1", "cell": {"a": 5.325, "c": 8.746}, "sites": [["Sc", "1a", 0, 0, 0], ["Sc", "1a", 0, 0, 0.3661], ["Sc", "1b", "1/3", "2/3", 0.5026], ["Hf", "1b", "1/3", "2/3", 0.867], ["Al", "1c", "2/3", "1/3", 0.4338], ["Al", "1c", "2/3", "1/3", 0.934], ["Al", "3d", 0.4953, 0.5047, 0.1814], ["Al", "3d", 0.8378, 0.1622, 0.6866]]}}, "values": {"formation_energy_eV_per_atom": -0.514, "energy_above_hull_meV_per_atom": 12, "cohesive_energy_eV_per_atom": 4.45, "band_gap_eV": 0.0, "states_at_fermi_level_per_eV_per_atom": 0.47, "unenhanced_sommerfeld_coefficient_mJ_per_K2_per_mol_of_atoms": 1.1, "density_g_per_cm3": 4.14, "volume_Å3_per_atom": 17.71, "magnetic_order": "none", "formation_energy_with_spin_orbit_eV_per_atom": -0.514, "band_gap_with_spin_orbit_eV": 0.0, "states_at_fermi_level_with_spin_orbit_per_eV_per_atom": 0.47, "dimensions_of_bonding": 3, "is_polar": true, "nearest_neighbours_Å": {"Al–Al": 2.58, "Hf–Al": 3.08, "Sc–Al": 3.09}, "neighbours": {"Sc1": "12 Al (6 at 3.09 and 6 at 3.11 Å), 1 Sc at 3.21 Å and 3 Hf at 3.27 Å", "Sc2": "12 Al (6 at 3.11, 3 at 3.12 and 3 at 3.17 Å) and 4 Sc (1 at 3.21 and 3 at 3.28 Å)", "Sc3": "12 Al (6 at 3.10, 3 at 3.12 and 3 at 3.18 Å), 1 Hf at 3.19 Å and 3 Sc at 3.28 Å", "Hf": "12 Al (6 at 3.08, 3 at 3.11 and 3 at 3.12 Å) and 4 Sc (1 at 3.19 and 3 at 3.27 Å)", "Al1": "6 Al at 2.71 Å and 6 Sc at 3.12 Å [icosahedron]", "Al2": "6 Al at 2.67 Å, 3 Sc at 3.11 Å and 3 Hf at 3.11 Å [icosahedron]", "Al3": "6 Al at 2.58 to 2.72 Å, 5 Sc (2 at 3.09, 2 at 3.11 and 1 at 3.18 Å) and 1 Hf at 3.12 Å [icosahedron]", "Al4": "6 Al (2 at 2.59, 1 at 2.67 and 3 at 2.71 Å), 2 Hf at 3.08 Å and 4 Sc (2 at 3.10, 1 at 3.11 and 1 at 3.17 Å) [icosahedron]"}, "lowest_mixture_of_other_formulas": [{"formula": "ScAl2", "space_group": "Fd-3m", "share_of_atoms": 0.75, "formation_energy_eV_per_atom": -0.53, "structure_is_from": "the Materials Project"}, {"formula": "HfAl2", "space_group": "P6_3/mmc", "share_of_atoms": 0.25, "formation_energy_eV_per_atom": -0.512, "structure_is_from": "the Materials Project"}], "energy_above_that_mixture_meV_per_atom": 12}, "notes_on_the_results": {"notes": ["Another structure of this formula, one from Alexandria in space group R3m, lies 9 meV per atom below the crystal. That structure has a formation energy of −0.523 eV per atom and 17.7 Å³ per atom, and is listed with 12 atoms in its primitive cell. On its own mesh of k-points, that structure's gap is zero in r²SCAN.", "No lower state came from starting with parallel or opposed spins."]}, "run_times": {"relaxation_and_ground_state": ["The learned potential PET-MAD, first guess at the structure, which DFT may not use (12 atoms): 11 s on 4 vCPUs (AMD EPYC).", "r²SCAN single point, 10 runs (12 atoms): from 11 s (196 k-points, light settings) to 33 s (450 k-points) on 4 vCPUs (Intel Xeon), summing to 3.8 min.", "r²SCAN single point, 2 runs (24 atoms, spin-polarised, light settings): 20 s (98 k-points) and 26 s (96 k-points) on 16 vCPUs (Intel Xeon).", "r²SCAN relaxation, 2 runs (12 atoms): 13 s (240 k-points, 5 steps) and 20 s (450 k-points, 4 steps) on 16 vCPUs (Intel Xeon).", "r²SCAN single point with band energies (12 atoms, 243 k-points, bands at 141 k-points): 21 s on 16 vCPUs (Intel Xeon).", "r²SCAN single point with density of states (12 atoms, 144 k-points, 1,152-point k-mesh for the density of states): 10 s on 16 vCPUs (Intel Xeon).", "r²SCAN+SOC single point with density of states (12 atoms, 144 k-points, 1,152-point k-mesh for the density of states): 50 s on 16 vCPUs (Intel Xeon).", "Together these used 58 vCPU-minutes."]}}